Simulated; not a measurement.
{"formula": "K4UNp3S8", "space_group": "R-3m", "property": "magnetic ground state among collinear orders", "method": {"name": "r²SCAN+rVV10", "program": "dft", "known_error": "On compounds of Ce, Yb and the actinides in our tests, it told rightly whether a magnet has a net moment or is an antiferromagnet in 29 of 41, and gave moments to 30 of 43 that have no magnetic order."}, "notes": ["The moments are spins alone, and a site's is that within a sphere whose radius is about 0.4 of its atom's shortest bond.", "A label such as S1 counts that element's sites, in the structure's order.", "The values with spin–orbit coupling rest on a further run, with no atom moved and the spins started along c. All the others leave it out. A small change in an actinide's spin doesn't show that the coupling matters little.", "The polarisation is averaged over about 0.1 eV.", "A partly filled 5f shell has several states in r²SCAN, and a calculation can end in one that is up to 0.1 eV per atom above the lowest, with another gap and another ranking of the magnetic orders.", "The moments on uranium and neptunium are the spins alone, without the orbital moment, which opposes the spin and is usually as large or larger. The real moments on uranium and neptunium, and their order, may be quite different, or they may vanish.", "r²SCAN+rVV10 can give a metal moments that are too large, or that the real one lacks, and can choose the wrong order."], "caution": "Some of these results are doubtful; see the notes after them.", "values": {"magnetic_order": "ferromagnetic", "kind_of_order_is_decided_in_this_method": false, "net_moment_μB_per_formula_unit": 15.0, "magnetisation_T": 0.41, "site_moments_μB": {"U": 2.55, "Np": 3.68, "S1": -0.04}, "spin_polarisation_at_fermi_level_percent": 100, "whole_band_gap_of_the_insulating_spin_eV": 3.35, "with_spin_orbit": {"sizes_of_spin_moments_μB": {"U": 2.37, "Np": 3.52}, "net_spin_moment_μB_per_formula_unit": 14.5}, "without_it_on_the_same_k_points": {"sizes_of_spin_moments_μB": {"U": 2.57, "Np": 3.68}, "net_spin_moment_μB_per_formula_unit": 15.0}, "list_of_orders": [{"order": "parallel spins", "energy_meV_per_magnetic_atom": 0}, {"order": "spins opposed in none of the Np–U pairs at 4.13 Å, none of the Np–Np pairs at 4.13 Å and all of the Np–U pairs at 7.67 Å", "energy_meV_per_magnetic_atom": 0.2}, {"order": "spins opposed in 1/3 of the Np–U pairs at 4.13 Å, 1/3 of the Np–Np pairs at 4.13 Å and 1/6 of the Np–U pairs at 7.67 Å", "energy_meV_per_magnetic_atom": 13.1}, {"order": "Np opposed to U (spins opposed in all of the Np–U pairs at 4.13 Å, none of the Np–Np pairs at 4.13 Å and all of the Np–U pairs at 7.67 Å)", "energy_meV_per_magnetic_atom": 20}]}, "structure": {"cell": {"a": 8.268, "c": 21.873}, "sites": [["K", "3a", 0, 0, 0], ["K", "9e", 0.5, 0, 0], ["U", "3b", 0, 0, 0.5], ["Np", "9d", 0.5, 0, 0.5], ["S", "6c", 0, 0, 0.2362], ["S", "18h", 0.1663, 0.8337, 0.5698]], "relaxed_in": "r²SCAN+rVV10", "starting_structure": "a calculated one from the Alexandria database"}, "ground_state": {"method": "r²SCAN+rVV10", "program": "dft", "energy_above_hull_meV_per_atom": 0}, "notes_on_the_results": {"notes": ["By their coarse meshes of k-points, the list's energies can be several meV off.", "The magnetic order is undecided, since the lowest states are too close to rank with confidence. One of them has opposed spins and no net moment, and the values are for another.", "This is the lowest state found from ten collinear starts. The list's distances and energies, per U or Np atom, are from rougher runs with fewer k-points, on the structure relaxed from parallel spins. With the full k-points, and relaxed only where that promised a gain, the best other state lies 0.3 meV per U or Np atom higher. The list leaves out further states, from +13.1 up.", "It is a half-metal, with its gap in the minority spin. r²SCAN puts the filled 5f levels of uranium and neptunium too high and the empty ones too low, which can close a gap, and then makes its magnetic order and spin polarisation unreliable.", "The ground state's bands, in r²SCAN+rVV10, touch or overlap only slightly, and that functional can close a real gap."]}}